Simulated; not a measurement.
{"formula": "Ba8Pt4Au", "space_group": "Cm", "property": "orbital make-up of the electronic states", "method": {"name": "r²SCAN, with Löwdin's projections of the states", "program": "our DFT code", "known_error": "In our tests on 61 crystals, our DFT code and VASP agreed within 0.05 eV on a centre and 1 point on a share nine times in ten, but another choice of orbitals often changes a share by 10 to 60% of itself, and typically moves a centre by 0.1 eV, or by 0.3 for an early metal's d and 0.7 for a metal's p."}, "notes": ["Our DFT code projects the states on free atoms' orbitals, made orthogonal by Löwdin's method, and our own script averages over energy, so counts and shares are approximate.", "A shell's centre is the mean energy of the middle 80% of its filled states, over all its element's atoms, and its marks are the means around their 10% and 90% points. Its count includes its share of the bonds, so a formally empty shell has one too.", "Energies are from the Fermi level, and states are counted down to −12 eV, or −17 for Ba 5p. A shell may have gaps between its marks, so its centre is a mean and needn't be a level. Weight in a distant band can pull a mark far out, and the centre too.", "Densities of states are of both spins, and are converged to about 5%, except beside narrow peaks and in dips. Those at the Fermi level are averaged over about 0.1 eV, so beside a steep edge they take in its tail.", "The rest of the states lies in shells that aren't named, such as most elements' outer s, or in no orbital, as between the atoms. Most metals' empty p shells aren't projected on, so their neighbours' counts and shares take in part of that weight.", "The empty d shell of Ba is projected on for the shares, and not for the counts.", "The d shell of Ba is wide enough to take in part of the neighbours' states, so its weight at the Fermi level can be too high.", "These states are calculated without spin–orbit coupling, which would split Au 5d, Ba 5p and Pt 5d."], "values": {"filled_shells": {"Ba 5p": {"electrons_per_atom": 6.0, "centre_eV": -14.14, "lower_mark_eV": -14.4, "upper_mark_eV": -13.9}, "Pt 5d": {"electrons_per_atom": 9.5, "centre_eV": -2.87, "lower_mark_eV": -3.2, "upper_mark_eV": -2.6}, "Au 5d": {"electrons_per_atom": 9.9, "centre_eV": -4.35, "lower_mark_eV": -4.5, "upper_mark_eV": -4.2}}, "states_at_the_fermi_level_per_eV_per_atom": 0.48, "mean_states_per_eV_per_atom_in_ranges_from_the_fermi_level": {"−1.5 to 0 eV": 0.36, "−0.3 to 0 eV": 0.53, "0 to 0.3 eV": 0.59, "0 to 1.5 eV": 1.03}, "shares_at_the_fermi_level_percent": {"Ba 5d": 60, "Pt 5d": 2, "the rest": 37}, "states_at_the_fermi_level_per_eV_per_atom_of_its_element": {"Ba 5d": 0.47, "Pt 5d": 0.033, "Au 5d": 0.017}}, "structure": {"cell": {"a": 22.482, "b": 4.625, "c": 15.058, "beta": 131.36}, "sites": [["Ba", "2a", 0, 0, 0], ["Ba", "2a", 0.023, 0, 0.7427], ["Ba", "2a", 0.0719, 0, 0.4775], ["Ba", "2a", 0.3174, 0, 0.6635], ["Ba", "2a", 0.396, 0, 0.1379], ["Ba", "2a", 0.6439, 0, 0.3251], ["Ba", "2a", 0.691, 0, 0.0599], ["Ba", "2a", 0.7253, 0, 0.8128], ["Pt", "2a", 0.0156, 0, 0.2261], ["Pt", "2a", 0.2094, 0, 0.9343], ["Pt", "2a", 0.5038, 0, 0.8607], ["Pt", "2a", 0.6962, 0, 0.5771], ["Au", "2a", 0.1941, 0, 0.2247]], "relaxed_in": "r²SCAN", "starting_structure": "a calculated one from the Alexandria database"}, "ground_state": {"method": "r²SCAN", "program": "our DFT code", "energy_above_hull_meV_per_atom": 73, "magnetic_order": "none"}, "notes_on_the_results": {"notes": ["Within 1.5 eV of the Fermi level the density of states, per eV and atom and averaged over about 0.1 eV, is highest (2.09) at +1.30 eV. Unaveraged, it is under 0.002, as in a gap or a very light band, from about −2.48 to −1.03 eV."]}, "run_times": {"this_property": ["Our DFT code, r²SCAN single point with density of states, 2 runs (13 atoms, 8×8×8 k-mesh, 15×15×15 k-mesh for the density of states): 20 to 23 min each on 16 vCPUs (Intel Xeon).", "Of these, the runs added for the analysis of the shells (methods run: r²SCAN) used 6.1 vCPU-hours.", "Of these, the runs added for the analysis of the Fermi level (methods run: r²SCAN) used 5.3 vCPU-hours.", "A calculation may also rest on runs that weren't added for it."]}}